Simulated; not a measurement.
{"formula": "KAg11V4O16", "space_group": "Pbca", "property": "relaxed structure and ground state", "method": {"name": "SCAN", "program": "VASP 6.6.1", "in_general": "The crystal is relaxed with density functional theory in VASP, a plane-wave PAW code, using SCAN, a meta-GGA functional, with spin. DFT starts from a learned potential's guess (PET-MAD or PET-OMat) where that lies near the starting structure, and from the starting structure too where the guess goes far. A few collinear magnetic orders are tried wherever a moment survives, and the relaxation keeps the starting symmetry unless such an order lowers it. All this is at 0 K, for perfectly ordered crystals, without zero-point energy, spin–orbit coupling, a Hubbard U or long-range dispersion forces. VASP gives the energies, forces and stresses, and our own optimiser moves the atoms and the cell, with the stress corrected for the finite cutoff."}, "values": {"volume_Å3_per_atom": 14.21, "density_g_per_cm3": 6.15, "formation_energy_eV_per_atom": -1.365, "band_gap_eV": 1.12, "least_direct_gap_eV": 1.12, "magnetic_order": "none"}, "structure": {"cell": {"a": 10.388, "b": 16.554, "c": 10.581}, "sites": [["K", "4a", 0, 0, 0], ["Ag", "4b", 0, 0, 0.5], ["Ag", "8c", 0.0255, 0.1364, 0.2757], ["Ag", "8c", 0.0312, 0.6356, 0.7915], ["Ag", "8c", 0.2104, 0.625, 0.9904], ["Ag", "8c", 0.2117, 0.1227, 0.4729], ["Ag", "8c", 0.2465, 0.2449, 0.7622], ["V", "8c", 0.0004, 0.2314, 0.9833], ["V", "8c", 0.24, 0.0033, 0.7345], ["O", "8c", 0.0822, 0.6667, 0.4243], ["O", "8c", 0.0802, 0.0011, 0.6843], ["O", "8c", 0.0897, 0.2064, 0.5828], ["O", "8c", 0.1049, 0.1788, 0.888], ["O", "8c", 0.1055, 0.7134, 0.1155], ["O", "8c", 0.1808, 0.0795, 0.1757], ["O", "8c", 0.1859, 0.5878, 0.6764], ["O", "8c", 0.2416, 0.0033, 0.897]], "relaxed_in": "SCAN", "starting_structure": "a measured one from the Crystallography Open Database", "before_relaxation": {"space_group": "Pbca", "cell": {"a": 10.545, "b": 16.533, "c": 10.629}, "sites": [["K", "4a", 0, 0, 0], ["Ag", "4b", 0, 0, 0.5], ["Ag", "8c", 0.0185, 0.133, 0.2771], ["Ag", "8c", 0.0263, 0.632, 0.7862], ["Ag", "8c", 0.2149, 0.6259, 0.9903], ["Ag", "8c", 0.2156, 0.1233, 0.4781], ["Ag", "8c", 0.2449, 0.2462, 0.7547], ["V", "8c", 0.0012, 0.2316, 0.9866], ["V", "8c", 0.2405, 0.001, 0.7363], ["O", "8c", 0.0813, 0.6674, 0.421], ["O", "8c", 0.0836, 0.0002, 0.6836], ["O", "8c", 0.0892, 0.2055, 0.5844], ["O", "8c", 0.104, 0.1804, 0.8909], ["O", "8c", 0.104, 0.7136, 0.1089], ["O", "8c", 0.185, 0.0844, 0.1836], ["O", "8c", 0.1846, 0.5846, 0.6779], ["O", "8c", 0.2436, 0.0029, 0.8977]]}}, "measured": ["The calculation began from the structure of COD 1509622 (Jansen and Kovalevskiy, Zeitschrift fuer Anorganische und Allgemeine Chemie, 2006, doi:10.1002/zaac.200500411)."], "notes_on_the_results": {"notes": ["Relaxed KAg₁₁V₄O₁₆: space group Pbca, 128 atoms in the primitive cell, 14.21 Å³ per atom, 6.15 g/cm³", "Neighbours: K has 12 O at 2.74 to 3.44 Å [distorted KO₁₂ icosahedron]. Ag1 has 4 O (2 at 2.12 and 2 at 2.90 Å, the nearest two 180° apart) and 6 Ag (4 at 3.01 and 2 at 3.16 Å). Ag2 has 4 O at 2.15 to 2.56 Å and 2 Ag at 2.85 and 3.03 Å [AgO₄, with angles of 90 to 169°]. Ag3 has 4 O (2 at 2.17, 1 at 2.47 and 1 at 2.52 Å, the nearest two 166° apart) and 3 Ag (1 at 2.81, 1 at 2.95 and 1 at 3.16 Å) [AgO₄, with angles of 89 to 166°]. Ag4 and Ag5 have 4 O at 2.21 to 2.47 Å and 3 Ag at 2.81 to 3.16 Å [AgO₄, with angles of 82 to 158°]. Ag6 has 6 O (2 at 2.27 to 2.29 and 4 at 2.58 to 3.12 Å, the nearest two 168° apart) and 4 Ag at 2.95 to 3.16 Å. V1 and V2 have 4 O at 1.68 to 1.77 Å [VO₄ tetrahedron]. O1 and O8 have 1 V at 1.68 to 1.72 Å, 3 Ag (2 at 2.29 to 2.45 and 1 at 2.87 to 2.90 Å) and 1 K at 2.74 to 3.00 Å. O2 has 1 V at 1.74 Å, 3 Ag (1 at 2.12, 1 at 2.52 and 1 at 2.56 Å) and 1 K at 3.44 Å. O3 has 1 V at 1.74 Å and 3 Ag (1 at 2.17, 1 at 2.21 and 1 at 2.58 Å). O4 has 1 V at 1.72 Å, 3 Ag (1 at 2.27, 1 at 2.38 and 1 at 2.47 Å) and 1 K at 3.37 Å. O5 has 1 V at 1.77 Å and 3 Ag (1 at 2.19, 1 at 2.25 and 1 at 2.29 Å). O6 has 1 V at 1.72 Å, 2 Ag at 2.15 and 2.39 Å and 1 K at 2.95 Å. O7 has 1 V at 1.71 Å, 3 Ag (1 at 2.17, 1 at 2.47 and 1 at 2.84 Å) and 1 K at 3.05 Å. The shortest Ag–V distance is 3.11 Å, K–Ag 3.63 Å and K–V 3.67 Å.", "DFT ends in this structure from the starting structure.", "Formation energy: −1.365 eV per atom, from bcc K (space group Im-3m), fcc Ag (space group Fm-3m), bcc V (space group Im-3m, ferromagnetic in SCAN, unlike the real metal) and O₂ molecules.", "Magnetism: no moments. No lower state came from starting with parallel or opposed spins.", "Band gap (SCAN): 1.12 eV, direct, at Γ."]}, "run_times": {"this_calculation": ["The learned potential PET-OMat, first guess at the structure, which DFT may not use (128 atoms): 26 s on 4 vCPUs (AMD EPYC).", "VASP, SCAN single point, 4 runs (128 atoms, 4 k-points, light settings): from 84 min to 2.8 h (spin-polarised) on 16 vCPUs (AMD EPYC), summing to 9.3 h.", "VASP, SCAN single point (128 atoms, 18 k-points): 9.2 h on 32 vCPUs (AMD EPYC).", "The learned potential PET-OMat, finite-difference Hessian to precondition DFT's relaxation, 3 runs (128 atoms): 41 to 48 s each on 4 vCPUs (AMD EPYC), summing to 2.2 min.", "VASP, SCAN relaxation, unfinished (128 atoms, 4 k-points): 40 min on 32 vCPUs (AMD EPYC).", "VASP, SCAN relaxation, 2 runs (128 atoms, 4 k-points): 4.3 h (4 steps) and 8.2 h (8 steps) on 32 vCPUs (Intel Xeon).", "VASP, SCAN single point with band energies (128 atoms, 8 k-points, bands at 49 k-points): 7.7 h on 32 vCPUs (Intel Xeon).", "Together these used 1110 vCPU-hours."]}}